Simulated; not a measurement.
{"formula": "Ca3MgFe2(CO3)6", "space_group": "P-1", "property": "effective masses", "method": {"name": "r²SCAN+U without spin–orbit coupling or phonons, as the bare bands' conductivity masses, averaged over each edge's carriers at 300 K", "program": "The DFT code and BoltzTraP2 26.3.1"}, "notes": ["A carrier's mass is the harmonic mean over directions.", "The distance to the next band is the least at one k-point, among the states within 0.1 eV of the edge.", "The moments are held in their order, which a real crystal may have lost at 300 K. Another order, even of nearly the same energy, can halve or double a heavy mass.", "Values are capped at 50 mₑ. A heavier mass is only rough, and the interpolation's noise can make it far too light.", "The calculated cell is nearly 6 copies of a smaller one. That folds the bands, so the next band can be the same one, brought from another wavevector.", "These masses can depend strongly on the U, and with the same U two codes differed by a quarter in one of our tests. Real carriers in such a crystal may hop as small polarons, which are left out.", "The remaining notes are on the crystal's structure and ground state.", "In our tests on oxides, the gap in r²SCAN with a U missed measured ones by 0.5 eV on average, and was about as often too wide as too narrow.", "r²SCAN+U can choose the wrong magnetic order, or give one to a crystal that really has none.", "With a U, an order of the d orbitals can distort a crystal far more than it really does."], "caution": "Some of these results are doubtful; see the notes after them.", "structure": {"cell": {"a": 4.811, "b": 4.83, "c": 16.095, "alpha": 90.37, "beta": 90.38, "gamma": 119.43}, "sites": [["Ca", "1a", 0, 0, 0], ["Ca", "2i", 0.3283, 0.6633, 0.3364], ["Mg", "1b", 0, 0, 0.5], ["Fe", "2i", 0.3361, 0.6682, 0.832], ["C", "2i", 0.0057, 0.0015, 0.7542], ["C", "2i", 0.3341, 0.6657, 0.09], ["C", "2i", 0.3366, 0.6687, 0.575], ["O", "2i", 0.0298, 0.7467, 0.7545], ["O", "2i", 0.0571, 0.6423, 0.0884], ["O", "2i", 0.0923, 0.3882, 0.5762], ["O", "2i", 0.2592, 0.275, 0.7527], ["O", "2i", 0.2705, 0.0201, 0.2477], ["O", "2i", 0.2988, 0.9143, 0.5762], ["O", "2i", 0.3603, 0.412, 0.09], ["O", "2i", 0.3804, 0.2955, 0.4242], ["O", "2i", 0.4136, 0.0601, 0.9115]], "relaxed_in": "r²SCAN+U (U = 2.5 eV on Fe)", "starting_structure": "a calculated one from the Materials Project"}, "values": {"electron_mass_mₑ": 6.2, "electron_masses_by_direction_mₑ": {"at 3° from a": 4.1, "at 3° from the normal to the ac plane": 4.3, "along c": "over 50"}, "electron_density_of_states_mass_mₑ": 4.2, "effective_density_of_conduction_states_at_300_K_per_cm3": 2.1e+20, "distance_to_the_next_conduction_band_of_its_spin_eV": 0.04, "hole_mass_mₑ": "over 50", "hole_masses_by_direction_mₑ": {"at 6° from a": "over 50", "at 7° from the normal to the ac plane": "over 50", "along c": "over 50"}, "hole_density_of_states_mass_mₑ": 27, "effective_density_of_valence_states_at_300_K_per_cm3": 3.4e+21, "distance_to_the_next_valence_band_of_its_spin_eV": 0.0}, "ground_state": {"method": "r²SCAN+U", "program": "dft", "energy_above_hull_meV_per_atom": 1, "magnetic_order": "antiferromagnetic"}, "notes_on_the_results": {"notes": ["Electrons: 4.06 mₑ at 3° from a, 4.27 at 3° from the normal to the ac plane and 510 along c, with a harmonic mean of 6.22. Their density-of-states mass, with all bands and valleys, is 4.17 mₑ. At the edge's own wavevector, the next band of its spin lies 0.10 eV higher. Among the states within 0.1 eV of the edge, that vertical distance falls to about 0.04 eV.", "Holes: 84 mₑ at 6° from a, 470 at 7° from the normal to the ac plane and over 100000 along c, with a harmonic mean of 210. Their density-of-states mass, with all bands and valleys, is 26.5 mₑ. Two bands of one spin meet at the edge.", "The remaining notes are on the crystal's structure and ground state.", "The crystal's relaxation began in space group P-3 with 30 atoms in the primitive cell, and didn't keep that symmetry."], "on_the_method": {"known_error": "We have no test on magnets or on bands as narrow as its electrons' and holes', whose masses depend strongly on the functional and the U, and whose real carriers often hop as small polarons."}}, "run_times": {"this_property": ["r²SCAN+U single point with band energies, 5 runs (60 atoms, 64 k-points, spin-polarised): from 55 s (bands at 1 k-point) to 8.2 min (bands at 320 k-points) on 16 vCPUs, summing to 21 min.", "BoltzTraP2, band interpolation and Boltzmann transport (60 atoms, 16 bands, 148 irreducible k-points): 4 s on 4 vCPUs (AMD EPYC).", "Together these used 5.6 vCPU-hours."]}}